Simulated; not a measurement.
{"formula": "Be3Al2Si6O18", "space_group": "P6/mcc", "property": "elastic stiffness", "method": {"name": "r²SCAN, from the stresses under strains of about 1% with the atoms relaxed, at 0 K", "program": "dft", "known_error": "In our tests of r²SCAN on semiconductors and insulators without moments, the bulk modulus was typically 6% from the measured one (167 crystals), and the shear modulus 4%, mostly too high (57)."}, "notes": ["The constants are the independent ones, in Voigt's notation, with x along a and y in the plane of a and b.", "The first three moduli are a polycrystal's, as Hill's means of Reuss's and Voigt's bounds, and they give the sound speeds and the Debye temperature. The hydrostatic bulk modulus is a single crystal's, in the limit of zero pressure. The minimum conductivity is Cahill's estimate of what vibrations alone would carry in the same solid fully disordered, at high temperature, and isn't the crystal's.", "An elastically stable crystal can still have unstable vibrations.", "The remaining notes are on the crystal's structure and ground state.", "The gap in r²SCAN is typically 20 to 30% too narrow, by our tests."], "structure": {"cell": {"a": 9.215, "c": 9.212}, "sites": [["Be", "6f", 0.5, 0, 0.25], ["Al", "4c", "1/3", "2/3", 0.25], ["Si", "12l", 0.1157, 0.3881, 0], ["O", "12l", 0.0738, 0.7633, 0], ["O", "24m", 0.1453, 0.4991, 0.1454]], "relaxed_in": "r²SCAN", "starting_structure": "a measured one from the Crystallography Open Database"}, "values": {"bulk_modulus_GPa": 186, "shear_modulus_GPa": 79.0, "young_modulus_GPa": 208, "poisson_ratio": 0.31, "elastically_stable": true, "elastic_constants_GPa": {"C11": 313, "C12": 132, "C13": 124, "C33": 289, "C44": 65.7}, "density_g_per_cm3": 2.63, "hydrostatic_bulk_modulus_GPa": 186, "bulk_modulus_bounds_GPa": [186, 186], "shear_modulus_bounds_GPa": [78.1, 79.9], "universal_anisotropy_index": 0.12, "bulk_over_shear_modulus": 2.35, "young_moduli_along_x_y_z_GPa": [235, 235, 220], "linear_compressibilities_along_x_y_z_per_TPa": [1.69, 1.69, 2.01], "longitudinal_sound_speed_km_per_s": 10.5, "transverse_sound_speed_km_per_s": 5.48, "mean_sound_speed_km_per_s": 6.13, "debye_temperature_K": 804, "minimum_lattice_thermal_conductivity_W_per_m_K": 2.3}, "measured": ["The measured Debye temperature is 799 K, from the elastic constants, on a single crystal (assessed by Robie, USGS Open-File Report 88-663, 1988).", "Measured: C11 297.1 GPa (beryl).", "Measured: C11 287.3 GPa (beryl, single crystal, 298 K, sample II).", "Measured: C12 128.9 GPa (hexagonal, single crystal, 298 K).", "Measured: C12 123.8 GPa (beryl, single crystal, 298 K).", "Measured: C13 114.5 GPa (beryl, single crystal, 298 K).", "Measured: C13 118.5 GPa (hexagonal, single crystal, 298 K).", "Measured: C33 265 GPa (beryl, single crystal, 298 K, sea green beryl).", "Measured: C33 283.4 GPa (hexagonal, single crystal, 298 K).", "Measured: C33 277.6 GPa (beryl, single crystal, 298 K).", "Measured: C44 66.1 GPa (hexagonal, single crystal, 298 K).", "Measured: Poisson's ratio 0.309 (beryl, single crystal, 298 K, sample of density 2.698 g/cm3, Hill average from single-crystal elastic constants, ultrasonic pulse).", "Measured: Poisson's ratio 0.306 (beryl, single crystal, 298 K, sample of density 2.724 g/cm3, Hill average from single-crystal elastic constants, ultrasonic pulse).", "Measured: bulk modulus 181 GPa (beryl, 298 K, adiabatic, isotropic average).", "Measured: bulk modulus 170 GPa (beryl, single crystal, isothermal, single-crystal XRD compression).", "Measured: bulk modulus 181 GPa (beryl, 298 K, adiabatic, Voigt-Reuss-Hill average).", "Measured: density 2.65 g/cm³ (beryl, synthetic emerald).", "Measured: density 2.72 g/cm³ (beryl, specific gravity).", "Measured: density 2.65 g/cm³ (beryl, synthetic emerald, flux grown).", "Measured: longitudinal speed of sound 10.168 km/s (beryl, single crystal, 298 K, sample of density 2.724 g/cm3, Hill average from single-crystal elastic constants, ultrasonic pulse).", "Measured: mean speed of sound 6.043 km/s (measured elastic constants).", "Measured: shear modulus 79.15 GPa (beryl, single crystal, 298 K, sample of density 2.698 g/cm3, Hill average from single-crystal elastic constants, ultrasonic pulse).", "Measured: shear modulus 78.8 GPa (beryl, single crystal, 298 K).", "Measured: transverse speed of sound 5.417 km/s (beryl, single crystal, 298 K, sample of density 2.698 g/cm3, Hill average from single-crystal elastic constants, ultrasonic pulse).", "Measured: transverse speed of sound 5.377 km/s (beryl, single crystal, 298 K, sample of density 2.724 g/cm3, Hill average from single-crystal elastic constants, ultrasonic pulse)."], "ground_state": {"method": "r²SCAN", "program": "dft", "energy_above_hull_meV_per_atom": 0, "magnetic_order": "none"}, "run_times": {"this_property": ["r²SCAN relaxation in a fixed cell for the elastic constants, 3 runs (58 atoms, 4×4×4 k-mesh, 5 steps): 4 to 5 s each on one H100 GPU, summing to 13 s.", "r²SCAN relaxation in a fixed cell for the elastic constants, 2 runs (58 atoms, 4×4×4 k-mesh): 14 s (2 steps) and 47 s (5 steps) on 16 vCPUs (AMD EPYC).", "Together these used 16 vCPU-minutes and 13 s of an H100."]}}